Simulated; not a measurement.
{"subject": "A step of wet etching: the Si–C bond of SiF–CH₂ at a corner of the cage Si₄(CH₂)₆, whose other corners bear H, attacked in water by HF₂⁻, with 3 further water molecules", "context": "The cluster is a free molecule that stands for one site of SiC, with no lattice to hold it. The etchant is met in buffered and dilute HF. Clusters and etchants are crossed systematically, so this needn't be a workable etch, and one step's rate isn't a film's etch rate.", "cluster_smiles": "F[Si:1]12C[SiH]3C[SiH](C[SiH](C3)[CH2:2]1)C2", "etchant_smiles": "[F-:3].F", "numbered_atoms": "1 is the centre, 2 leaves it, and 3 or an atom like it attacks. Protons on N, O, S and halogens are free to move, so the names are of the starting forms.", "total_charge": -1, "method": {"search": "A learned potential (OrbMol-v2), with a correction for the solvent that we fitted to DFT, searched at random for the complexes, intermediates and saddles, with protons passing directly or by way of the other molecules. It kept only paths on which the named etchant breaks the named bond, though a water may bind the centre too, and which leave the cluster's other bonds whole. So an attack by another of the molecules, on another bond or on a capping group may be faster. Most of that search ran on a quicker network that we taught to copy the potential, which then refined the lowest. All structures are closed shells, so no path by way of radicals, or of the solid's own electrons and holes, was searched.", "structures_and_vibrations": "B3LYP-D4 in PySCF, in a C-PCM continuum of water with SMD's radii (but at least 2 Å for metals), then converged the lowest candidates, followed each saddle downhill to both its ends by relaxations in short steps, and gave the vibrations, by differences of its forces. Its basis is def2-SVP on H to F, and def2-TZVP on heavier atoms without the main groups' f functions, with diffuse functions on N, chalcogens and halogens. Every structure, vibration and energy here is from DFT or beyond. ", "energies": "Final energies are single points by PySCF, in the def2-TZVPD basis with density fitting, in SMD's continuum of water at 25 °C, with SMD18's radii for Br and I and at least 2 Å for each metal. Elements past Kr have def2's scalar-relativistic core potentials, and there is no other relativity, no spin–orbit coupling and no counterpoise correction. The second continuum is C-PCM, with 1.2 times the van der Waals radii (1.32 Å for H, and at least 2.4 Å for metals) and no surface tensions. The values in a vacuum are on the same structures. There most ions with two or more negative charges don't bind their last electrons, which only the basis holds in. CCSD(T) is a composite estimate of its basis limit in a vacuum, with ωB97M-V's solvation energy added: Hartree–Fock in quadruple zeta, MP2's correlation extrapolated from triple and quadruple zeta (both by PySCF), and Psi4's DLPNO-CCSD(T) less its local MP2 in triple zeta, with its normal cut-offs, but for a tight one on pairs and looser ones on triples. The bases are jun-cc-pV(n+d)Z for H, B to F and Al to Cl, cc-pwCVnZ for the d block, and aug-cc-pwCVnZ less its highest diffuse shell for the heavier p block, with core potentials from Cu on. The d block's outer cores and the heavier p block's d shells are correlated, and other cores are frozen. On 14 small reactions of ours, the local approximation was 0.014 eV (0.6% of their mean size) from canonical CCSD(T) on average, and at most 0.04 eV (3%), and bound every complex a little too weakly.", "charges_and_bond_orders": "Charges, Wiberg's bond orders (both in intrinsic atomic orbitals) and frontier levels are ωB97M-V's in SMD. Atoms are numbered by their lines in that point's own structure, and angles are in degrees.", "free_energies": "A free energy adds to each method's energy the zero-point and thermal terms of a rigid rotor and harmonic oscillator, with Grimme's free-rotor entropy for soft modes, at 1 mol/L. Each state is the lowest arrangement that was found for it, with no symmetry number or entropy of conformers, so values are for one bond. Changes of conformer and of hydrogen bonds, the moves of protons away from an intermediate's centre or within the reactants' and products' complexes, and a metal's uptake of water are all taken to be fast.", "barriers_and_rates": "The barrier is the largest rise in free energy along the path, from the separate reactants, their complex, or any intermediate that is reached before that rise's top. B3LYP-D4, with estimated thermal terms, judges which minima off the path are so reached. But where such a minimum seemed deep enough to raise the barrier, and its way in lay within about 30 kJ/mol of that top, ωB97M-V at 25 °C settles it for all methods. Every method's barrier is along the path that is lowest by ωB97M-V, which needn't be its own lowest. Rates are Eyring's, with no tunnelling or recrossing. The continuum is that of pure water at 25 °C at every temperature, which is a rough stand-in for a hot or concentrated bath, and its own entropy is counted in the energy. Bringing molecules together costs a gas's entropy here, so a barrier from the separate reactants probably grows too fast with temperature, by roughly 15 kJ/mol in 100 K, and these rates give no reliable activation energy."}, "known_errors": "These calculations missed their check against measurements, in every method. On 31 measured rates of molecules in water, ωB97M-V's barriers are 13 kJ/mol (17%) off on average, which is over a hundredfold in rate. It orders 49 of 53 clearly different pairs of molecules' rates rightly, but its differences are about as far off as the measured ones are large. Against 19 etch rates of Si, Ge and their compounds, each taken as one site's barrier, it's 27 kJ/mol (30%) off, and orders only 16 of 21 clear pairs rightly, so it doesn't predict selectivities. Its 22 activation energies are 30 kJ/mol (51%) too low on average. No molecule tested an oxidation, fluoride's attack on Si, or any bond of Si or Ge but Si–O, and nothing tested HfO₂, ZrO₂, a low-k film or any III–V compound but AlN. In our own tests, three new searches in place of the one, with an earlier and less thorough way of following them up, moved 102 barriers by 4 kJ/mol (6%) on average, 13 of them by over 10, and by at most 26. Converging and vibrating the structures again in a triple-zeta basis on every atom moved 21 smaller cases' barriers by 1.2 kJ/mol (1.4%) on average, and by at most 4. The forces leave out the grid's response. Adding it, on a finer grid, moved 34 structures' free energies by 0.3 kJ/mol on average (0.4% of a typical barrier), and by at most 3.", "separate_reactants": {"about": "The zero of every level is the cluster alone at 1 mol/L, and the etchant together with its waters at 1 mol/L, each in the continuum. The etchant's waters are arranged as in a further search, for forms with fewer hydrogen bonds, whose softer vibrations lower the free energy. ", "cluster": {"centre": "Si2", "centre's_charge": 1.64, "centre's_neighbours": [{"atoms": "Si2–C10", "group": "CH₂(Si), which leaves", "length_ang": 1.858, "bond_order": 0.82, "charge": -1.11}, {"atoms": "Si2–F1", "group": "F", "length_ang": 1.646, "bond_order": 0.62, "charge": -0.59, "hydrogen_bonds_accepted": 0, "angle_from_the_leaving_atom": 109}, {"atoms": "Si2–C3", "group": "CH₂(Si)", "length_ang": 1.858, "bond_order": 0.82, "charge": -1.11, "angle_from_the_leaving_atom": 110}, {"atoms": "Si2–C11", "group": "CH₂(Si)", "length_ang": 1.858, "bond_order": 0.82, "charge": -1.11, "angle_from_the_leaving_atom": 110}], "highest_filled_eV": -9.759, "lowest_empty_eV": 0.797}, "etchant_with_its_waters": {"molecules": "HF₂⁻ + 3 H₂O", "highest_filled_eV": -11.33, "imaginary_modes_counted_as_real_per_cm": ["52i"]}}, "mechanism": "associative: the centre takes a new group, and the bond breaks afterwards", "lowest_path_found": [{"point": "the reactants' complex", "molecules": "Si₄C₆H₁₅F + HF₂⁻ + 3 H₂O", "free_energy_at_25_C_kJ_per_mol": {"ωB97M-V": 39.5, "PBE0-D3(BJ)": 36.7, "r²SCAN-D4": 34.2, "LC-ωPBE-D3(BJ)": 41.0, "ωB97M-V in C-PCM": 42.8}, "energy_without_thermal_terms_by_ωB97M-V_kJ_per_mol": -28.5, "centre": "Si2", "centre's_charge": 1.61, "centre's_neighbours": [{"atoms": "Si2–C10", "group": "CH₂(Si), which leaves", "length_ang": 1.856, "bond_order": 0.84, "charge": -1.1}, {"atoms": "Si2–F1", "group": "F", "length_ang": 1.655, "bond_order": 0.6, "charge": -0.57, "hydrogen_bonds_accepted": 1, "angle_from_the_leaving_atom": 110}, {"atoms": "Si2–C3", "group": "CH₂(Si)", "length_ang": 1.854, "bond_order": 0.83, "charge": -1.1, "angle_from_the_leaving_atom": 110}, {"atoms": "Si2–C11", "group": "CH₂(Si)", "length_ang": 1.856, "bond_order": 0.83, "charge": -1.1, "angle_from_the_leaving_atom": 110}]}, {"point": "saddle 1", "what": "Between the two ends of its descents, Si2–F12 forms.", "unstable_mode_per_cm": "131i", "that_mode_mostly_changes": ["Si2–F12"], "free_energy_at_25_C_kJ_per_mol": {"ωB97M-V": 111.3, "PBE0-D3(BJ)": 115.1, "r²SCAN-D4": 106.1, "LC-ωPBE-D3(BJ)": 120.8, "ωB97M-V in C-PCM": 106.5}, "energy_without_thermal_terms_by_ωB97M-V_kJ_per_mol": 40.0, "centre": "Si2", "centre's_charge": 1.6, "centre's_neighbours": [{"atoms": "Si2–C10", "group": "CH₂(Si), which leaves", "length_ang": 1.932, "bond_order": 0.72, "charge": -1.1}, {"atoms": "Si2–F1", "group": "F", "length_ang": 1.683, "bond_order": 0.56, "charge": -0.57, "hydrogen_bonds_accepted": 1, "angle_from_the_leaving_atom": 94}, {"atoms": "Si2–C3", "group": "CH₂(Si)", "length_ang": 1.879, "bond_order": 0.8, "charge": -1.09, "angle_from_the_leaving_atom": 100}, {"atoms": "Si2–C11", "group": "CH₂(Si)", "length_ang": 1.879, "bond_order": 0.81, "charge": -1.08, "angle_from_the_leaving_atom": 100}, {"atoms": "Si2–F12", "group": "F", "length_ang": 2.145, "bond_order": 0.24, "charge": -0.7, "hydrogen_bonds_accepted": 1, "angle_from_the_leaving_atom": 172}]}, {"point": "intermediate 1", "what": "an adduct", "molecules": "Si₄C₆H₁₅F₂⁻ + HF + 3 H₂O", "free_energy_at_25_C_kJ_per_mol": {"ωB97M-V": 107.0, "PBE0-D3(BJ)": 111.2, "r²SCAN-D4": 101.9, "LC-ωPBE-D3(BJ)": 117.5, "ωB97M-V in C-PCM": 101.9}, "energy_without_thermal_terms_by_ωB97M-V_kJ_per_mol": 34.2, "centre": "Si2", "centre's_charge": 1.61, "centre's_neighbours": [{"atoms": "Si2–C10", "group": "CH₂(Si), which leaves", "length_ang": 1.958, "bond_order": 0.69, "charge": -1.1}, {"atoms": "Si2–F1", "group": "F", "length_ang": 1.705, "bond_order": 0.54, "charge": -0.58, "hydrogen_bonds_accepted": 1, "angle_from_the_leaving_atom": 90}, {"atoms": "Si2–C3", "group": "CH₂(Si)", "length_ang": 1.892, "bond_order": 0.78, "charge": -1.09, "angle_from_the_leaving_atom": 97}, {"atoms": "Si2–C11", "group": "CH₂(Si)", "length_ang": 1.892, "bond_order": 0.79, "charge": -1.08, "angle_from_the_leaving_atom": 98}, {"atoms": "Si2–F12", "group": "F", "length_ang": 1.938, "bond_order": 0.34, "charge": -0.66, "hydrogen_bonds_accepted": 1, "angle_from_the_leaving_atom": 171}]}, {"point": "saddle 2", "what": "Between the two ends of its descents, Si2–C10 breaks and H32 moves from F13 to C10.", "unstable_mode_per_cm": "623i", "that_mode_mostly_changes": ["C10–H32", "F13–H32"], "free_energy_at_25_C_kJ_per_mol": {"ωB97M-V": 168.8, "PBE0-D3(BJ)": 173.3, "r²SCAN-D4": 155.9, "LC-ωPBE-D3(BJ)": 187.4, "ωB97M-V in C-PCM": 169.2}, "energy_without_thermal_terms_by_ωB97M-V_kJ_per_mol": 101.9, "centre": "Si2", "centre's_charge": 1.73, "centre's_neighbours": [{"atoms": "Si2–C10", "group": "CH₂(Si), which leaves", "length_ang": 2.441, "bond_order": 0.28, "charge": -1.16}, {"atoms": "Si2–F1", "group": "F", "length_ang": 1.717, "bond_order": 0.51, "charge": -0.65, "hydrogen_bonds_accepted": 0, "angle_from_the_leaving_atom": 171}, {"atoms": "Si2–C3", "group": "CH₂(Si)", "length_ang": 1.869, "bond_order": 0.81, "charge": -1.1, "angle_from_the_leaving_atom": 89}, {"atoms": "Si2–C11", "group": "CH₂(Si)", "length_ang": 1.869, "bond_order": 0.81, "charge": -1.1, "angle_from_the_leaving_atom": 89}, {"atoms": "Si2–F12", "group": "F", "length_ang": 1.664, "bond_order": 0.58, "charge": -0.57, "hydrogen_bonds_accepted": 1, "angle_from_the_leaving_atom": 81}], "other_changing_bonds": [{"atoms": "C10–H32", "length_ang": 1.556, "bond_order": 0.28}, {"atoms": "F13–H32", "length_ang": 1.085, "bond_order": 0.49}]}, {"point": "the products' complex", "molecules": "Si₄C₆H₁₆F₂ + F⁻ + 3 H₂O", "free_energy_at_25_C_kJ_per_mol": {"ωB97M-V": -32.0, "PBE0-D3(BJ)": -22.4, "r²SCAN-D4": -36.9, "LC-ωPBE-D3(BJ)": -21.0, "ωB97M-V in C-PCM": -17.4}, "energy_without_thermal_terms_by_ωB97M-V_kJ_per_mol": -99.2, "centre": "Si2", "centre's_charge": 1.83, "centre's_neighbours": [{"atoms": "Si2–C10", "group": "CH₃(Si), which leaves", "length_ang": 4.198, "bond_order": 0, "charge": -0.88}, {"atoms": "Si2–F1", "group": "F", "length_ang": 1.625, "bond_order": 0.63, "charge": -0.58, "hydrogen_bonds_accepted": 0}, {"atoms": "Si2–C3", "group": "CH₂(Si)", "length_ang": 1.836, "bond_order": 0.83, "charge": -1.14}, {"atoms": "Si2–C11", "group": "CH₂(Si)", "length_ang": 1.836, "bond_order": 0.83, "charge": -1.14}, {"atoms": "Si2–F12", "group": "F", "length_ang": 1.63, "bond_order": 0.62, "charge": -0.57, "hydrogen_bonds_accepted": 1}]}], "barrier": {"at_25_C_kJ_per_mol": {"ωB97M-V": 168.8, "PBE0-D3(BJ)": 173.3, "r²SCAN-D4": 155.9, "LC-ωPBE-D3(BJ)": 187.4, "ωB97M-V in C-PCM": 169.2}, "range_over_the_methods_kJ_per_mol": 31.5, "that_range_as_percent_of_ωB97M-V's_barrier": 19, "by_ωB97M-V_it_runs": "from the separate reactants to saddle 2", "its_parts_by_ωB97M-V_kJ_per_mol": {"energy_in_a_vacuum": 42.2, "the_continuum": 59.7, "zero_point_energy": 4.8, "thermal_enthalpy": -3.4, "minus_T_times_entropy": 65.5}, "the_same_rise_by_the_structures'_B3LYP-D4_kJ_per_mol": 193.0}, "rates": [{"celsius": 25, "barrier_by_ωB97M-V_kJ_per_mol": 168.8, "log10_of_the_rate_per_second_with_1_mol_per_L_of_etchant": {"ωB97M-V": -16.8, "PBE0-D3(BJ)": -17.6, "r²SCAN-D4": -14.5, "LC-ωPBE-D3(BJ)": -20.0, "ωB97M-V in C-PCM": -16.8}, "log10_of_the_dilute_rate_constant_from_the_separate_reactants_by_ωB97M-V_L_per_mol_s": -16.8}, {"celsius": 80, "barrier_by_ωB97M-V_kJ_per_mol": 180.5, "log10_of_the_rate_per_second_with_1_mol_per_L_of_etchant": {"ωB97M-V": -13.8, "PBE0-D3(BJ)": -14.5, "r²SCAN-D4": -11.9, "LC-ωPBE-D3(BJ)": -16.6, "ωB97M-V in C-PCM": -13.9}}], "another_path": {"mechanism": "direct: no adduct of the new group was found to lie on the path", "points": ["the reactants' complex", {"point": "saddle 3", "what": "Between the two ends of its descents, Si2–F12 forms, Si2–C10 breaks and H32 moves from F13 to C10.", "unstable_mode_per_cm": "745i", "that_mode_mostly_changes": ["C10–H32", "F13–H32"], "free_energy_at_25_C_kJ_per_mol": {"ωB97M-V": 174.8, "PBE0-D3(BJ)": 178.1, "r²SCAN-D4": 164.3, "LC-ωPBE-D3(BJ)": 190.6, "ωB97M-V in C-PCM": 176.8}, "energy_without_thermal_terms_by_ωB97M-V_kJ_per_mol": 114.7, "centre": "Si2", "centre's_charge": 1.73, "centre's_neighbours": [{"atoms": "Si2–C10", "group": "CH₂(Si), which leaves", "length_ang": 2.568, "bond_order": 0.23, "charge": -1.16}, {"atoms": "Si2–F1", "group": "F", "length_ang": 1.64, "bond_order": 0.62, "charge": -0.58, "hydrogen_bonds_accepted": 0, "angle_from_the_leaving_atom": 80}, {"atoms": "Si2–C3", "group": "CH₂(Si)", "length_ang": 1.86, "bond_order": 0.83, "charge": -1.1, "angle_from_the_leaving_atom": 89}, {"atoms": "Si2–C11", "group": "CH₂(Si)", "length_ang": 1.86, "bond_order": 0.83, "charge": -1.1, "angle_from_the_leaving_atom": 89}, {"atoms": "Si2–F12", "group": "F", "length_ang": 1.743, "bond_order": 0.48, "charge": -0.59, "hydrogen_bonds_accepted": 2, "angle_from_the_leaving_atom": 170}], "other_changing_bonds": [{"atoms": "C10–H32", "length_ang": 1.517, "bond_order": 0.32}, {"atoms": "F13–H32", "length_ang": 1.098, "bond_order": 0.47}]}, "the products' complex"], "barrier_at_25_C_kJ_per_mol": {"ωB97M-V": 174.8, "PBE0-D3(BJ)": 178.1, "r²SCAN-D4": 164.3, "LC-ωPBE-D3(BJ)": 190.6, "ωB97M-V in C-PCM": 176.8}}, "net_reaction": {"about": "That bond's reaction with the neutral reagent, between separate molecules in the continuum with no explicit water, each at 1 mol/L but for water, which is pure. Against eight measured equilibria, ωB97M-V's net reactions are 28 kJ/mol (109%) too favourable for the four in which HF replaces a borate's OH, and 6 (47%) off on average for the rest. Against the NBS tables (Wagman et al., J. Phys. Chem. Ref. Data 11, Suppl. 2, 1982), ωB97M-V in SMD hydrates a lone HF 14 kJ/mol (43%) too weakly, and a water 4 kJ/mol (16%) too strongly, which by itself makes the side with HF too high.", "smiles": "F + F[Si]12C[SiH]3C[SiH](C[SiH](C3)C1)C2 >> C[SiH]1C[SiH]2C[SiH](C1)C[Si](F)(F)C2", "free_energy_at_25_C_kJ_per_mol": {"ωB97M-V": -96.4, "PBE0-D3(BJ)": -88.4, "r²SCAN-D4": -104.1, "LC-ωPBE-D3(BJ)": -86.2, "CCSD(T)": -95.2, "ωB97M-V in C-PCM": -96.0}, "energy_without_thermal_terms_by_ωB97M-V_kJ_per_mol": -130.9}, "other_saddles_or_held_points": {"about": "These are the structures' own B3LYP-D4 energies, with no thermal terms, above the reactants' complex. None is on the paths above.", "list": [{"between": ["the reactants' complex", "an adduct"], "is_a_saddle": true, "energy_kJ_per_mol": 107.3, "changing_bonds_ang": ["Si–O 2.02"]}]}, "starts_in_the_search": 8108, "series": ["SiR with three bridges to the cage Si₄(CH₂)₆, in which what changes is the group R on the centre", "SiF–CH₂ at a corner of the cage Si₄(CH₂)₆, whose other corners bear H with each etchant"], "structures_ang": {"the separate cluster": ["F -3.468 0.447 -0.108", "Si -1.836 0.236 -0.058", "C -1.238 0.549 1.673", "Si 0.632 0.317 1.767", "C 1.438 1.512 0.562", "Si 0.841 1.219 -1.195", "C 1.242 -0.551 -1.679", "Si 0.433 -1.781 -0.512", "C 1.037 -1.439 1.234", "C -1.433 -1.506 -0.560", "C -1.033 1.433 -1.230", "H -1.727 -0.148 2.376", "H -1.493 1.578 1.983", "H 1.106 0.569 3.158", "H 1.208 2.550 0.862", "H 2.535 1.391 0.603", "H 1.480 2.182 -2.137", "H 0.897 -0.739 -2.712", "H 2.337 -0.697 -1.665", "H 0.751 -3.181 -0.916", "H 0.570 -2.155 1.934", "H 2.130 -1.595 1.282", "H -1.803 -1.703 -1.581", "H -1.923 -2.222 0.123", "H -1.286 2.470 -0.946", "H -1.399 1.264 -2.257"], "the reactants' complex": ["F -2.486 -0.999 1.082", "Si -1.430 0.179 0.595", "C 0.298 -0.424 0.895", "Si 1.544 0.860 0.308", "C 1.243 1.179 -1.519", "Si -0.501 1.803 -1.832", "C -0.774 3.374 -0.838", "Si -0.521 3.074 0.999", "C 1.232 2.451 1.259", "C -1.728 1.735 1.562", "C -1.719 0.505 -1.209", "F 0.083 -4.350 1.900", "F 2.198 -3.488 1.835", "O -1.511 -3.527 -0.050", "O 2.786 -2.903 -0.766", "O 0.265 -2.722 -2.000", "H 0.448 -0.614 1.972", "H 0.472 -1.369 0.357", "H 2.933 0.374 0.539", "H 1.407 0.246 -2.087", "H 1.972 1.923 -1.889", "H -0.720 2.052 -3.286", "H -0.071 4.155 -1.180", "H -1.797 3.748 -1.017", "H -0.761 4.325 1.776", "H 1.407 2.274 2.336", "H 1.947 3.226 0.930", "H -2.761 2.092 1.410", "H -1.585 1.551 2.642", "H -1.607 -0.423 -1.795", "H -2.748 0.876 -1.359", "H 1.160 -3.910 1.872", "H -2.002 -2.776 0.323", "H 0.162 -1.768 -2.130", "H 2.588 -3.095 0.176", "H -0.929 -3.834 0.689", "H -0.399 -2.959 -1.306", "H 1.904 -2.842 -1.195"], "saddle 1": ["F -1.973 1.365 -0.766", "Si -1.075 0.223 0.083", "C 0.749 0.594 0.338", "Si 1.698 -0.941 0.860", "C 0.804 -1.785 2.284", "Si -0.919 -2.361 1.797", "C -0.780 -3.496 0.310", "Si 0.005 -2.558 -1.117", "C 1.759 -2.117 -0.601", "C -0.957 -0.984 -1.420", "C -1.971 -0.882 1.311", "F -1.386 1.742 1.566", "F 3.125 3.164 -1.015", "O -0.568 4.045 0.942", "O -0.690 2.467 -2.950", "O 0.881 4.003 -1.313", "H 0.916 1.395 1.071", "H 1.173 0.924 -0.626", "H 3.079 -0.560 1.287", "H 0.730 -1.086 3.136", "H 1.396 -2.654 2.622", "H -1.555 -3.075 2.947", "H -0.174 -4.385 0.556", "H -1.788 -3.846 0.023", "H 0.035 -3.421 -2.341", "H 2.289 -1.630 -1.438", "H 2.316 -3.033 -0.338", "H -1.981 -1.255 -1.739", "H -0.492 -0.450 -2.270", "H -2.275 -0.334 2.214", "H -2.882 -1.278 0.829", "H 0.364 4.004 -0.458", "H -0.886 3.119 1.206", "H -0.062 4.372 1.700", "H -1.230 2.038 -2.256", "H -0.203 1.737 -3.363", "H 0.357 3.442 -1.939", "H 2.168 3.499 -1.134"], "intermediate 1": ["F -2.038 1.335 -0.837", "Si -1.119 0.263 0.119", "C 0.729 0.610 0.321", "Si 1.684 -0.914 0.849", "C 0.804 -1.760 2.281", "Si -0.914 -2.362 1.804", "C -0.766 -3.499 0.320", "Si -0.008 -2.540 -1.109", "C 1.749 -2.097 -0.606", "C -0.983 -0.975 -1.391", "C -1.994 -0.907 1.321", "F -1.436 1.662 1.422", "F 3.153 3.166 -1.014", "O -0.528 4.041 0.976", "O -0.657 2.460 -2.923", "O 0.908 4.012 -1.306", "H 0.927 1.427 1.031", "H 1.135 0.916 -0.659", "H 3.066 -0.528 1.273", "H 0.725 -1.057 3.129", "H 1.409 -2.619 2.624", "H -1.526 -3.087 2.962", "H -0.142 -4.378 0.560", "H -1.770 -3.865 0.042", "H 0.020 -3.402 -2.336", "H 2.273 -1.608 -1.447", "H 2.311 -3.010 -0.345", "H -2.007 -1.254 -1.706", "H -0.530 -0.436 -2.245", "H -2.334 -0.387 2.229", "H -2.886 -1.325 0.820", "H 0.401 4.016 -0.448", "H -0.866 3.119 1.166", "H 0.008 4.280 1.747", "H -1.216 2.026 -2.245", "H -0.158 1.732 -3.326", "H 0.379 3.442 -1.921", "H 2.197 3.503 -1.130"], "saddle 2": ["F 3.528 0.562 0.173", "Si 1.852 0.197 0.104", "C 1.337 1.898 -0.476", "Si 0.181 2.790 0.709", "C 0.697 2.450 2.485", "Si 0.560 0.630 2.936", "C -1.184 0.044 2.608", "Si -1.619 0.302 0.796", "C -1.553 2.147 0.439", "C -0.428 -0.590 -0.278", "C 1.736 -0.384 1.876", "F 2.159 -0.952 -1.059", "F -2.239 -2.066 -1.500", "O -0.457 -4.264 -1.851", "O 1.146 -2.412 -3.245", "O -1.328 -1.393 -4.027", "H 0.820 1.826 -1.447", "H 2.244 2.508 -0.625", "H 0.253 4.258 0.439", "H 0.053 3.038 3.164", "H 1.735 2.794 2.642", "H 0.923 0.443 4.375", "H -1.264 -1.028 2.863", "H -1.907 0.591 3.238", "H -3.048 -0.131 0.622", "H -1.856 2.337 -0.606", "H -2.271 2.672 1.094", "H -0.055 -1.588 -0.024", "H -0.268 -0.298 -1.322", "H 2.744 -0.353 2.322", "H 1.389 -1.430 1.909", "H -1.547 -1.436 -0.950", "H -1.387 -0.430 -4.127", "H 0.189 -3.708 -2.341", "H 1.468 -1.851 -2.516", "H 0.335 -1.959 -3.574", "H -1.175 -3.634 -1.654", "H -1.766 -1.584 -3.171"], "the products' complex": ["F -2.778 -0.659 -2.138", "Si -1.322 -0.111 -1.668", "C -0.059 -1.360 -2.133", "Si 0.088 -2.820 -0.923", "C -1.317 -2.732 0.322", "Si -1.256 -1.131 1.305", "C 0.373 -1.077 2.225", "Si 1.927 -1.296 1.189", "C 1.707 -2.746 0.010", "C 2.378 0.275 0.277", "C -1.426 0.338 0.109", "F -1.147 1.225 -2.586", "F -0.218 4.154 0.151", "O -2.700 3.897 -0.551", "O 0.394 2.897 2.326", "O 0.982 3.214 -1.951", "H 0.922 -0.859 -2.204", "H -0.299 -1.734 -3.143", "H 0.006 -4.082 -1.711", "H -1.228 -3.583 1.021", "H -2.290 -2.832 -0.190", "H -2.389 -1.070 2.270", "H 0.345 -1.906 2.957", "H 0.449 -0.143 2.809", "H 3.061 -1.613 2.109", "H 2.552 -2.769 -0.700", "H 1.770 -3.673 0.611", "H 3.292 0.124 -0.320", "H 1.583 0.613 -0.405", "H -0.644 1.081 0.337", "H -2.396 0.835 0.283", "H 0.529 3.575 -1.139", "H -2.896 2.951 -0.492", "H -1.745 3.977 -0.268", "H 0.668 2.011 2.051", "H 0.161 3.367 1.475", "H 0.352 2.570 -2.308", "H 2.570 1.091 0.994"], "saddle 3": ["F -2.831 -0.189 -0.183", "Si -1.209 -0.154 -0.424", "C -0.261 1.251 0.343", "Si 1.486 0.810 0.893", "C 2.276 -0.351 -0.355", "Si 1.355 -1.984 -0.492", "C 1.271 -2.779 1.195", "Si 0.402 -1.639 2.417", "C 1.400 -0.048 2.550", "C -1.308 -1.291 1.875", "C -0.399 -1.680 -1.110", "F -1.444 0.622 -1.967", "F -2.578 -2.269 3.939", "O -0.281 4.206 -3.128", "O 0.675 1.566 -3.507", "O -2.660 3.132 -2.013", "H -0.206 2.074 -0.389", "H -0.802 1.631 1.225", "H 2.280 2.073 0.981", "H 3.317 -0.554 -0.043", "H 2.326 0.136 -1.345", "H 2.049 -2.873 -1.473", "H 0.722 -3.735 1.124", "H 2.287 -3.006 1.565", "H 0.487 -2.310 3.761", "H 2.416 -0.282 2.914", "H 0.929 0.625 3.289", "H -1.895 -2.005 1.291", "H -1.819 -0.354 2.116", "H -0.999 -2.570 -0.858", "H -0.381 -1.596 -2.210", "H -1.998 -1.872 3.095", "H 0.152 3.341 -3.293", "H -1.137 3.949 -2.722", "H -0.033 1.154 -2.972", "H 1.491 1.374 -3.021", "H -2.301 2.222 -1.983", "H -2.776 3.377 -1.083"]}, "run_times": ["search by a learned potential (OrbMol-v2) plus a model of solvation (38 atoms): 1,093 s on 32 vCPUs (AMD EPYC).", "convergence of saddles, with the descents to their ends, by B3LYP-D4 in C-PCM water, in PySCF, 10 runs (38 atoms): 149 to 1,959 s each on 16 vCPUs (AMD EPYC, Intel Xeon).", "relaxation of the lowest candidates by B3LYP-D4 in C-PCM water, in PySCF, 3 runs (38 atoms): 803 to 1,442 s each on 16 vCPUs (AMD EPYC, Intel Xeon).", "vibrations by B3LYP-D4 in C-PCM water, in PySCF, 13 runs (28 to 38 atoms): 728 to 1,444 s each on 32 vCPUs (AMD EPYC, Intel Xeon).", "search by a learned potential (OrbMol-v2) plus a model of solvation, 3 runs (12 to 28 atoms): 31 to 337 s each on 16 vCPUs (AMD EPYC).", "relaxation of the lowest candidates by B3LYP-D4 in C-PCM water, in PySCF, 2 runs (26 to 28 atoms): 54 to 328 s each on 8 vCPUs (AMD EPYC).", "vibrations by B3LYP-D4 in C-PCM water, in PySCF (26 atoms): 892 s on 16 vCPUs (Intel Xeon).", "relaxation of the lowest candidates by B3LYP-D4 in C-PCM water, in PySCF, 2 runs (2 to 12 atoms): 12 to 105 s each on 4 vCPUs (AMD EPYC).", "vibrations by B3LYP-D4 in C-PCM water, in PySCF, 2 runs (2 to 12 atoms): 7 to 189 s each on 4 vCPUs (AMD EPYC).", "search by a learned potential (OrbMol-v2) plus a model of solvation (2 atoms): 11 s on 4 vCPUs (AMD EPYC).", "def2-TZVPD single points in PySCF, in four functionals in SMD water, and in ωB97M-V also in C-PCM and a vacuum, 6 runs (38 atoms): 1,564 to 1,645 s each on 8 vCPUs (AMD EPYC, Intel Xeon).", "def2-TZVPD single points in PySCF, in four functionals in SMD water, and in ωB97M-V also in C-PCM and a vacuum, 4 runs (2 to 28 atoms): 11 to 842 s each on 4 vCPUs (AMD EPYC, Intel Xeon)."]}